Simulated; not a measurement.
{"formula": "HfCoNiAl", "space_group": "F-43m", "property": "Bader charges", "method": {"name": "r²SCAN, with Bader's analysis of the density", "program": "our DFT code", "known_error": "In our tests on over 100 crystals, our DFT code's and VASP's mean charges of an element differed by 0.01 e in the median, and by about 0.3 e at most, in perchlorates, where our DFT code's match a calculation with all the electrons."}, "notes": ["A Bader charge is not an oxidation state: in a salt it's usually smaller, and in an alloy it also counts how the atoms share the space.", "Our own script averages the atoms' charges, and gives any maximum of the density on a bond between two like atoms of a non-metal or metalloid to those atoms.", "Electrons between the atoms, as in an electride, count as an atom's unless the density has a maximum there.", "The values leave out spin–orbit coupling.", "The remaining notes are on the crystal's structure and ground state.", "r²SCAN puts the magnetic metals Cr, Fe and Co too low in energy beside many of their compounds, so one that has been made can seem unstable, most of all where that element is among its competing phases.", "r²SCAN can give a metal moments that are too large, or that the real one lacks, and can choose the wrong order."], "values": {"mean_charges_e": {"Hf": 1.48, "Co": -1.3, "Ni": -1.46, "Al": 1.28}, "mean_basin_volumes_Å3": {"Hf": 12.9, "Co": 16.9, "Ni": 17.1, "Al": 8.7}}, "structure": {"cell": {"a": 6.059}, "sites": [["Hf", "4a", 0, 0, 0], ["Co", "4c", 0.25, 0.25, 0.25], ["Ni", "4d", 0.75, 0.75, 0.75], ["Al", "4b", 0.5, 0.5, 0.5]], "relaxed_in": "r²SCAN", "starting_structure": "a calculated one from the Open Quantum Materials Database"}, "ground_state": {"method": "r²SCAN", "program": "our DFT code", "energy_above_hull_meV_per_atom": 3, "magnetic_order": "ferromagnetic"}, "run_times": {"this_property": ["Our DFT code, r²SCAN single point with Bader charges (4 atoms, 16×16×16 k-mesh, spin-polarised): 76 s on 4 vCPUs (AMD EPYC)."]}}